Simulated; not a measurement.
{"formula": "Ba3Fe2PtO9", "space_group": "C2/m", "property": "surface energy and work function", "of": {"face": "(1 0 0)", "terminations": ["half a plane of Fe, with Fe at 0.08 Å and Ba2O6 at 1.16 Å beneath it as cut", "0.5 Fe (out of 2 Fe), with Ba2O6 at 1.13 Å beneath it as cut"]}, "method": {"name": "r²SCAN on a slab", "program": "dft", "known_error": "In our r²SCAN tests on four faces of Fe and Ni, work functions were 0.25 to 1.0 eV too low, and Fe's mean surface energy matched measurement; other magnets' are untested."}, "notes": ["The slab was started in the crystal's magnetic order, and no other was tried at the face.", "The surface stress is rough: in our test on one face of a metal, it went from 0.8 to 1.9 N/m with the mesh and the thickness.", "The moments are sizes, for each element's outermost atoms, however deep those lie. Each is within a sphere whose radius is about 0.4 of its atom's shortest bond, so a change in that bond at the face changes the value by that alone.", "The cut shares one plane's atoms unevenly between the two sides, and a face that ends in a whole plane can have very different values.", "The cut breaks 21.8 Ba–O (2.78 to 2.84 Å) and 10.9 Fe–O (1.96 to 2.12 Å) bonds per nm², for the two new faces together.", "The slab's two sides differ, so its energy and stress are their means, and any pair of numbers is in the order of the terminations.", "The slab's atoms weren't shaken in DFT, so any distortion that orders the orbitals at the face may have been missed. In our tests with a U on six faces whose ions have a choice of orbitals, shaking lowered two surface energies, by 12 and 23%.", "The slab is bare and stoichiometric. A learned potential (PET-OMat) chose its cut and starting positions, from which r²SCAN relaxed it, with its middle held. A reconstruction may have been missed, and no other thickness was tried.", "The values leave out spin–orbit coupling.", "The remaining notes are on the crystal's structure and ground state.", "Without a U, r²SCAN can turn an insulating oxide or halide with moments into a metal.", "r²SCAN can give a metal moments that are too large, or that the real one lacks, and can choose the wrong order."], "caution": "Some of these results are doubtful; see the notes after them.", "structure": {"cell": {"a": 16.879, "b": 5.619, "c": 9.789, "beta": 124.99}, "sites": [["Ba", "2a", 0, 0, 0], ["Ba", "2d", 0, 0.5, 0.5], ["Ba", "4i", 0.1666, 0, 0.5004], ["Ba", "4i", 0.3321, 0, 0.0006], ["Fe", "4i", 0.0782, 0, 0.7452], ["Fe", "4i", 0.416, 0, 0.7546], ["Pt", "4i", 0.2522, 0, 0.2528], ["O", "2b", 0, 0.5, 0], ["O", "2c", 0, 0, 0.5], ["O", "4i", 0.1686, 0, 0.0014], ["O", "4i", 0.3373, 0, 0.5062], ["O", "8j", 0.0041, 0.2367, 0.7493], ["O", "8j", 0.164, 0.2418, 0.7481], ["O", "8j", 0.1663, 0.2491, 0.2507]], "relaxed_in": "r²SCAN", "starting_structure": "a calculated one from the Alexandria database", "slab": {"atoms": 120, "thickness_A": 13.8, "surface_cell": {"a": 5.62, "b": 19.58, "gamma": 90.0}}}, "values": {"mean_surface_energy_J_per_m2": 1.07, "work_function_eV": [4.18, 4.02], "mean_tensile_surface_stress_averaged_over_directions_N_per_m": -1.4, "outer_atoms_move_out_from_slab_middle_A": [{"Fe": -0.43}, {"Fe": -0.42}], "moment_within_spheres_of_topmost_atoms_μB": [{"Fe": 3.29}, {"Fe": 3.22}], "their_moment_within_spheres_in_the_crystal_μB": [{"Fe": 3.6}, {"Fe": 3.6}]}, "ground_state": {"method": "r²SCAN", "program": "dft", "energy_above_hull_meV_per_atom": 74, "magnetic_order": "antiferromagnetic", "kind_of_order_is_decided_in_this_method": false}, "notes_on_the_results": {"notes": ["Relaxing moves O atoms by up to 1.5 Å, so the values are of a face that has rearranged, and may no longer end as it was cut.", "In r²SCAN+U (U = 2.5 eV on Fe) the crystal is a metal. Here it's relaxed and cut without the U, which our slabs keep only for closed shells, or for magnets with a clear gap. The slab's d or f electrons may still have settled in other orbitals than the crystal's, which isn't checked directly.", "Another cut of this face gives 1.07 J/m², as the mean of its two sides.", "The remaining notes are on the crystal's structure and ground state.", "The crystal's relaxation began in space group P-3m1 with 15 atoms in the primitive cell, and didn't keep that symmetry.", "Another structure of this formula, one built by analogy with a form of Ba₃Fe₂TiO₉, in space group P6_3mc, lies 71 meV per atom below the crystal.", "The magnetic order is undecided, since the lowest states are too close to rank with confidence.", "Against the structure on which the magnetic orders were first compared, the lowest one's relaxation shifts atoms by up to 0.10 Å."]}, "run_times": {"this_property": ["The learned potential PET-OMat, first guess at the structure, which DFT may not use (60 atoms): 7 s on 4 vCPUs (Intel Xeon).", "The learned potential PET-OMat, screening and relaxations of candidate slabs, 5 runs: from 17 s (at most 96 atoms) to 8.9 min (at most 156 atoms, 4 faces) on 16 vCPUs (AMD EPYC), summing to 21 min.", "r²SCAN relaxation in a fixed cell (120 atoms, 21 k-points, spin-polarised, cell with vacuum, 19 steps): 44 min on 32 vCPUs (Intel Xeon).", "r²SCAN relaxation in a fixed cell, 4 runs (spin-polarised, cell with vacuum): from 6.3 min (60 atoms, 49 k-points, 11 steps) to 26 min (120 atoms, 14 k-points, 10 steps) on 16 vCPUs, summing to 61 min.", "r²SCAN single point (120 atoms, 40 k-points, spin-polarised, cell with vacuum): 13 min on 32 vCPUs (Intel Xeon).", "r²SCAN single point, 8 runs (spin-polarised): from 3.9 min (60 atoms, 300 k-points) to 25 min (120 atoms, 30 k-points, cell with vacuum) on 16 vCPUs, summing to 87 min.", "Together these used 75 vCPU-hours.", "These runs were for 5 cuts of its faces together."]}}